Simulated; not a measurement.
{"formula": "Cs2Al2O(PO4)2", "space_group": "P-1", "property": "spin–orbit splittings at the band edges", "method": {"name": "r²SCAN with spin–orbit coupling", "program": "dft", "known_error": "In our tests on 11 semiconductors with no atom heavier than tellurium, r²SCAN's split-off energies were typically 5% under the measured ones (in Carrier and Wei, arXiv:cond-mat/0403409), while its gaps are usually too narrow, and its spin splittings have had only one test against measurement (Sakano et al., arXiv:1205.3005)."}, "notes": ["The bands, and so the gap, were made self-consistent with spin–orbit coupling, with no atom moved.", "The crystal has an inversion, which with time reversal keeps every level twofold, so no band's spins are split.", "Coordinates of k are in the reciprocal axes of the conventional cell.", "The remaining notes are on the crystal's structure and ground state.", "The gap in r²SCAN is typically 20 to 30% too narrow, by our tests."], "values": {"r²SCAN_gap_without_the_coupling_eV": 5.76, "r²SCAN_gap_with_the_coupling_eV": 5.76, "valence_top_at": "zone-boundary point k = (0.5, −0.5, 0)", "conduction_bottom_at": "Γ", "valence_spin_splitting_meV": 0, "valence_spin_splitting_coefficient_α_eV_Å": 0, "conduction_spin_splitting_meV": 0, "conduction_spin_splitting_coefficient_α_eV_Å": 0}, "structure": {"cell": {"a": 4.928, "b": 7.148, "c": 8.073, "alpha": 96.43, "beta": 106.9, "gamma": 108.73}, "sites": [["Cs", "2i", 0.2278, 0.7983, 0.6504], ["Al", "2i", 0.1525, 0.2362, 0.969], ["P", "2i", 0.384, 0.6488, 0.2256], ["O", "1a", 0, 0, 0], ["O", "2i", 0.0893, 0.696, 0.2002], ["O", "2i", 0.2804, 0.4143, 0.1724], ["O", "2i", 0.4001, 0.2643, 0.5876], ["O", "2i", 0.4805, 0.2605, 0.9125]], "relaxed_in": "r²SCAN", "starting_structure": "a calculated one from the Materials Project"}, "ground_state": {"method": "r²SCAN", "program": "dft", "energy_above_hull_meV_per_atom": 0, "magnetic_order": "none"}, "notes_on_the_results": {"notes": ["Without the coupling, neither edge is a threefold level that lies clear of the other bands, so no split-off energy is given."]}, "run_times": {"this_property": ["r²SCAN+SOC single point with band energies (15 atoms, 48 k-points, with a search for the band edges over many further k-points): 12 s on 16 vCPUs (AMD EPYC)."]}}